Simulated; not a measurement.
{"formula": "K3PbMn2F9", "space_group": "P-3m1", "property": "effective masses", "method": {"name": "r²SCAN+U without spin–orbit coupling or phonons, as the bare bands' conductivity masses, averaged over each edge's carriers at 300 K", "program": "The DFT code and BoltzTraP2 26.3.1"}, "notes": ["A carrier's mass is the harmonic mean over directions.", "The distance to the next band is the least at one k-point, among the states within 0.1 eV of the edge.", "Spin–orbit coupling on its heavy atoms can change the masses markedly.", "The moments are held in their order, which a real crystal may have lost at 300 K. Another order, even of nearly the same energy, can halve or double a heavy mass.", "These masses can depend strongly on the U, and with the same U two codes differed by a quarter in one of our tests. Real carriers in such a crystal may hop as small polarons, which are left out.", "The remaining notes are on the crystal's structure and ground state.", "In our tests on five chlorides and bromides, the gap in r²SCAN with a U was up to 1.5 eV too narrow. We have tested no fluoride, whose gap may be several eV too narrow.", "With spin–orbit coupling a gap in r²SCAN+U is usually too narrow, so it needn't be nearer the real one than the gap without.", "r²SCAN+U can choose the wrong magnetic order, or give one to a crystal that really has none."], "caution": "Some of these results are doubtful; see the notes after them.", "structure": {"cell": {"a": 6.035, "c": 8.056}, "sites": [["K", "1a", 0, 0, 0], ["K", "2d", "1/3", "2/3", 0.2694], ["Pb", "1b", 0, 0, 0.5], ["Mn", "2d", "1/3", "2/3", 0.8456], ["F", "3e", 0.5, 0, 0], ["F", "6i", 0.1689, 0.8311, 0.7026]], "relaxed_in": "r²SCAN+U (U = 1.7 eV on Mn)", "starting_structure": "a calculated one from the Alexandria database"}, "values": {"electron_mass_mₑ": 2.0, "electron_masses_by_direction_mₑ": {"in the ab plane": 1.5, "along c": 4.7}, "electron_density_of_states_mass_mₑ": 4.1, "effective_density_of_conduction_states_at_300_K_per_cm3": 2.1e+20, "conduction_bottom_at": "M", "distance_to_the_next_conduction_band_of_its_spin_eV": 0.58, "hole_mass_mₑ": 6.8, "hole_masses_by_direction_mₑ": {"in the ab plane": 5.0, "along c": 23}, "hole_density_of_states_mass_mₑ": 8.6, "effective_density_of_valence_states_at_300_K_per_cm3": 6.3e+20, "valence_top_at": "K", "distance_to_the_next_valence_band_of_its_spin_eV": 0.11}, "ground_state": {"method": "r²SCAN+U", "program": "dft", "energy_above_hull_meV_per_atom": 46, "magnetic_order": "antiferromagnetic"}, "notes_on_the_results": {"on_the_method": {"known_error": "We have no test on magnets or on bands as narrow as its holes', whose masses depend strongly on the functional and the U, and whose real carriers often hop as small polarons."}}, "run_times": {"this_property": ["r²SCAN+U single point with band energies, 5 runs (15 atoms, 144 k-points, spin-polarised): from 9 s (bands at 31 k-points) to 46 s (bands at 320 k-points) on 16 vCPUs (AMD EPYC), summing to 2.1 min.", "BoltzTraP2, band interpolation and Boltzmann transport (15 atoms, 8 bands, 224 irreducible k-points): 6 s on 4 vCPUs (AMD EPYC).", "Together these used 34 vCPU-minutes."]}}